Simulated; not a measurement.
{"formula": "La3AcO4Cl4", "space_group": "Pmm2", "property": "effective masses", "method": {"name": "r²SCAN without spin–orbit coupling or phonons, as the bare bands' conductivity masses, averaged over each edge's carriers at 300 K", "program": "The DFT code and BoltzTraP2 26.3.1", "known_error": "In our tests against HSE06 with spin–orbit coupling, r²SCAN's mean masses were 8% off for the electrons of 12 semiconductors and 13% off for the holes of nine, which were mostly too light."}, "notes": ["A carrier's mass is the harmonic mean over directions.", "The distance to the next band is the least at one k-point, among the states within 0.1 eV of the edge.", "Spin–orbit coupling on its heavy atoms can change the masses markedly.", "Coordinates of k are in the reciprocal axes of the conventional cell.", "The remaining notes are on the crystal's structure and ground state.", "The gap in r²SCAN is typically 20 to 30% too narrow, by our tests."], "caution": "Some of these results are doubtful; see the notes after them.", "structure": {"cell": {"a": 4.156, "b": 8.301, "c": 7.007}, "sites": [["La", "1a", 0, 0, 0], ["La", "2h", 0.5, 0.2485, 0.3427], ["Ac", "1b", 0, 0.5, 0.9859], ["O", "1c", 0.5, 0, 0.1703], ["O", "1d", 0.5, 0.5, 0.1745], ["O", "2g", 0, 0.2453, 0.1723], ["Cl", "1a", 0, 0, 0.5389], ["Cl", "1b", 0, 0.5, 0.5326], ["Cl", "2h", 0.5, 0.2464, 0.7997]], "relaxed_in": "r²SCAN", "starting_structure": "a calculated one, made by putting other elements into a structure from the Materials Project or the Crystallography Open Database and relaxing it with the learned potential PET-OMat"}, "values": {"electron_mass_mₑ": 0.79, "electron_masses_by_direction_mₑ": {"along a": 0.68, "along b": 0.68, "along c": 1.2}, "electron_density_of_states_mass_mₑ": 0.79, "effective_density_of_conduction_states_at_300_K_per_cm3": 1.8e+19, "conduction_bottom_at": "Γ", "distance_to_the_next_conduction_band_eV": 0.67, "hole_mass_mₑ": 2.6, "hole_masses_by_direction_mₑ": {"along a": 2.1, "along b": 2.2, "along c": 4.0}, "hole_density_of_states_mass_mₑ": 7.1, "effective_density_of_valence_states_at_300_K_per_cm3": 4.8e+20, "valence_top_at": "zone-boundary point k = (0, 0.5, 0.5)", "distance_to_the_next_valence_band_eV": 0.0}, "ground_state": {"method": "r²SCAN", "program": "dft", "energy_above_hull_meV_per_atom": 3, "magnetic_order": "none"}, "notes_on_the_results": {"notes": ["HSE06 puts the valence top at Γ, so the holes' masses may differ from these."]}, "run_times": {"this_property": ["r²SCAN single point with band energies (12 atoms, 54 k-points, bands at 52 k-points): 35 s on 4 vCPUs (AMD EPYC).", "r²SCAN single point with band energies, 5 runs (12 atoms, 54 k-points): from 19 s (bands at 134 k-points) to 49 s (bands at 281 k-points) on 16 vCPUs, summing to 2.8 min.", "BoltzTraP2, band interpolation and Boltzmann transport (12 atoms, 7 bands, 687 irreducible k-points): 21 s on 4 vCPUs (Intel Xeon).", "Together these used 48 vCPU-minutes."]}}